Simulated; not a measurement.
{"formula": "LiAlSi", "space_group": "F-43m", "property": "lattice thermal conductivity", "of": {"temperature_K": 300}, "method": {"name": "the phonons' Boltzmann equation with three-phonon, four-phonon and isotope scattering, and wave-like tunnelling between branches, on forces from r²SCAN", "program": "The DFT code, phono3py 4.13 and FourPhonon 1.3, with our own scripts for the force constants", "known_error": "In our test of r²SCAN near 300 K on 44 crystals that are bonded in three dimensions, it lay typically 13% above single crystals' measured values and 50% above polycrystals', and one in ten was off by a factor of 2."}, "notes": ["The crystal is taken as perfectly ordered, and any mixing of its elements on one kind of site, as in a solid solution, would usually lower the conductivity, and greatly if their masses differ widely.", "The conductivity is a mean over directions, for the perfect lattice as it is at 0 K, whether or not that survives to this temperature.", "The force constants were fitted to the forces in 78 randomly displaced supercells, with Born charges found by perturbation theory with r²SCAN.", "The strongest bonds set the cubic forces' share, which says little of a loosely held atom.", "The carriers' medians are weighted by the heat that each mode carries, and that of the free path needn't be the product of the other two. These medians follow whichever modes still carry the heat, so more scattering can raise them.", "Branches are counted from the lowest at each wavevector.", "The phonons' mesh has 4,913 wavevectors, and a listed mode's share of the heat is that of all its equivalent wavevectors together. The modes nearest Γ also stand for the longer waves that the mesh misses, so their shares, and those of the lowest frequencies, depend on the mesh.", "Tunnelling between branches is in the conductivity, and is left out of the shares of the heat and of the medians.", "The grains' walls are taken to scatter every phonon.", "Wavevectors q are in the reciprocal axes of the conventional cell."], "caution": "The crystal's structure or ground state is in some doubt; see the notes after the results.", "values": {"conductivity_W_per_m_K": 20, "isotopically_pure_conductivity_W_per_m_K": 21, "conductivity_in_100_nm_grains_W_per_m_K": 13, "frequency_below_which_heat_is_carried_in_100_nm_grains_cm-1": {"50%": 164, "90%": 271}, "percent_of_heat_by_the_lowest_three_branches_in_100_nm_grains": 89, "lattice_thermal_diffusivity_mm2_per_s": 10, "isochoric_heat_capacity_MJ_per_m3_K": 2.01, "heat_carriers": {"median_free_path_nm": 36, "median_speed_km_per_s": 4.6, "median_lifetime_ps": 6.5, "percent_of_heat_capacity_that_carries_half_the_heat": 2.4}, "frequency_below_which_heat_is_carried_cm-1": {"50%": 131, "90%": 236}, "percent_of_heat_by_frequency_cm-1": {"0 to 50": 14, "50 to 100": 26, "100 to 150": 17, "150 to 200": 25, "200 to 250": 9, "250 to 300": 5, "over 300": 3}, "percent_of_heat_by_branch": {"1": 27, "2": 33, "3": 33, "4": 3, "5": 3, "6": 1, "7 to 9": 1}, "modes_that_carry_the_most_heat": [{"branch": 3, "at": "q = (1/17, 1/17, 1/17)", "equivalent_wavevectors": 8, "frequency_cm-1": 50, "speed_km_per_s": 8.7, "lifetime_ps": 64, "percent_of_heat": 5.6}, {"branch": 3, "at": "q = (2/17, 0, 0)", "equivalent_wavevectors": 6, "frequency_cm-1": 55, "speed_km_per_s": 8.2, "lifetime_ps": 74, "percent_of_heat": 4.0}, {"branch": 2, "at": "q = (1/17, 1/17, 1/17)", "equivalent_wavevectors": 8, "frequency_cm-1": 30, "speed_km_per_s": 5.1, "lifetime_ps": 130, "percent_of_heat": 3.9}, {"branch": 1, "at": "q = (1/17, 1/17, 1/17)", "equivalent_wavevectors": 8, "frequency_cm-1": 30, "speed_km_per_s": 5.1, "lifetime_ps": 130, "percent_of_heat": 3.9}, {"branch": 1, "at": "q = (2/17, 2/17, 0)", "equivalent_wavevectors": 12, "frequency_cm-1": 48, "speed_km_per_s": 4.9, "lifetime_ps": 90, "percent_of_heat": 2.9}, {"branch": 3, "at": "q = (3/17, 1/17, 1/17)", "equivalent_wavevectors": 24, "frequency_cm-1": 92, "speed_km_per_s": 8.1, "lifetime_ps": 15, "percent_of_heat": 2.4}, {"branch": 2, "at": "q = (3/17, 1/17, 1/17)", "equivalent_wavevectors": 24, "frequency_cm-1": 59, "speed_km_per_s": 5.2, "lifetime_ps": 27, "percent_of_heat": 1.9}, {"branch": 2, "at": "q = (2/17, 0, 0)", "equivalent_wavevectors": 6, "frequency_cm-1": 37, "speed_km_per_s": 5.5, "lifetime_ps": 59, "percent_of_heat": 1.4}], "heat_capacity_weighted_anharmonic_linewidth_percent_of_frequency": 0.72, "cubic_forces_at_classical_thermal_displacements_percent_of_harmonic": 19, "four_phonon_percent_of_heat_carrying_phonons_scattering": 5, "tunnelling_percent_of_conductivity": 1}, "structure": {"cell": {"a": 5.918}, "sites": [["Li", "4a", 0, 0, 0], ["Al", "4b", 0.5, 0.5, 0.5], ["Si", "4c", 0.25, 0.25, 0.25]], "relaxed_in": "r²SCAN", "starting_structure": "a measured one from the Crystallography Open Database"}, "ground_state": {"method": "r²SCAN", "program": "dft", "energy_above_hull_meV_per_atom": 0, "magnetic_order": "none"}, "notes_on_the_results": {"notes": ["The conductivity would be 6% higher without four-phonon scattering, and 3% lower in the relaxation-time approximation.", "Our own correction for the longest sound waves, which phono3py's mesh samples poorly, gives 10% of the conductivity.", "By the fitted force constants, the lowest optical mode at Γ is 354 cm⁻¹, with 70% of its kinetic energy on Li and 29% on Al; and the lowest mode of the waves that double the cell, at L, is 129 cm⁻¹, moving the atoms mostly across the wavevector, with 49% of its kinetic energy on Si, 41% on Al and 10% on Li.", "A separate calculation of its harmonic spectrum, by frozen waves, found no imaginary mode at its own wavevectors.", "The remaining notes are on the crystal's structure and ground state.", "In r²SCAN, a gap as narrow as this crystal's is often half the real one, or less."]}, "run_times": {"this_property": ["Drawing of randomly displaced supercells: 1 s on 4 vCPUs (AMD EPYC).", "r²SCAN single point, 39 runs: from 4 s (21 atoms, 60 k-points) to 13 s (30 atoms, 80 k-points) on 16 vCPUs, summing to 4.6 min.", "r²SCAN single point, 41 runs: from 7 s (18 atoms, 60 k-points) to 33 s (30 atoms, 50 k-points) on 4 vCPUs, summing to 12 min.", "r²SCAN single point, 2 runs (30 atoms, 80 k-points): 3 s each on one H100 GPU.", "r²SCAN DFPT permittivity and Born charges with their ground state (3 atoms, 7×7×7 k-mesh, 9×9×9 k-mesh for the density and further k-points of its own for the field's response): 7 s on 4 vCPUs (AMD EPYC 9R45).", "phono3py and FourPhonon, phonon Boltzmann transport with three-phonon scattering and randomly sampled four-phonon processes, after a fit of force constants to given forces (3 atoms, 4,913 three-phonon q-points): 1.7 min on 16 vCPUs (AMD EPYC).", "Together these used 2.4 vCPU-hours and 5 s of an H100."]}}